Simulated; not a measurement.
{"series": "GaN with n Mg on cation sites and n Hf on cation sites, in a cell of 48 formula units, as a film at +2% strain", "what_changes": "the number n", "about": "These values are gathered from the members' own records, and the series may have further members that aren't given here. A pair of members is compared in the methods that have both. The methods disagree on it if two put it in opposite orders, each by more than any stated margin, and it's otherwise too close to tell if one is within that margin. Signs are counted likewise. A percentage is null where the mean size is within the margin. Agreement between methods doesn't show that they're right.", "quantities": [{"quantity": "the wurtzite phase's gap, in eV", "methods_and_checks": ["DFT, from structures that the learned potential PET-MAD proposed. Each semilocal functional has its own relaxations, and any other method is a single point on those of r²SCAN+rVV10. A film is a bulk cell, strained from its own composition's stress-free wurtzite phase. The gap counts a defect's level. The nearest checks against measurements follow. The HSE06 gap, against AlScN, AlBN, AlYN and ZnMgO films: 12% off on 13 values (mark 10%); the changes are 39% off; 7 of 8 go the right way. This missed our marks."], "members": [{"member": "n = 0 (Ga48N48)", "r²SCAN+rVV10": 2.12, "r²SCAN": 2.11, "PBEsol": 1.66, "LDA": 1.9, "HSE06": 3.0, "G₀W₀@r²SCAN": 3.29}, {"member": "n = 4 (Ga40Mg4Hf4N48)", "r²SCAN+rVV10": 2.06, "r²SCAN": 2.06, "PBEsol": 1.6, "LDA": 1.81, "HSE06": 2.89}, {"member": "n = 8 (Ga32Mg8Hf8N48)", "r²SCAN+rVV10": 1.98, "r²SCAN": 1.99, "PBEsol": 1.53, "LDA": 1.72, "HSE06": 2.78}], "agreement": {"margin": 0.03, "all methods": {"on_each_member's_sign": {"agree": 3, "disagree": 0}, "on_each_pair's_order": {"agree": 3, "disagree": 0}}, "r²SCAN against r²SCAN+rVV10": {"on_each_member's_sign": {"agree": 3, "disagree": 0}, "on_each_pair's_order": {"agree": 3, "disagree": 0}, "mean_difference": 0.0, "mean_absolute_difference_as_percent_of_the_mean_size": 0.3, "mean_absolute_difference_in_changes_between_members_as_percent_of_their_mean_size": 14.3}, "PBEsol against r²SCAN+rVV10": {"on_each_member's_sign": {"agree": 3, "disagree": 0}, "on_each_pair's_order": {"agree": 3, "disagree": 0}, "mean_difference": -0.457, "mean_absolute_difference_as_percent_of_the_mean_size": 22.2, "mean_absolute_difference_in_changes_between_members_as_percent_of_their_mean_size": 7.1}, "LDA against r²SCAN+rVV10": {"on_each_member's_sign": {"agree": 3, "disagree": 0}, "on_each_pair's_order": {"agree": 3, "disagree": 0}, "mean_difference": -0.243, "mean_absolute_difference_as_percent_of_the_mean_size": 11.9, "mean_absolute_difference_in_changes_between_members_as_percent_of_their_mean_size": 28.6}, "HSE06 against r²SCAN+rVV10": {"on_each_member's_sign": {"agree": 3, "disagree": 0}, "on_each_pair's_order": {"agree": 3, "disagree": 0}, "mean_difference": 0.837, "mean_absolute_difference_as_percent_of_the_mean_size": 40.7, "mean_absolute_difference_in_changes_between_members_as_percent_of_their_mean_size": 57.1}}}, {"quantity": "the barrier to uniform reversal by the layered hexagonal structure, in meV per formula unit", "methods_and_checks": ["DFT, from structures that the learned potential PET-MAD proposed. Each semilocal functional has its own relaxations, and any other method is a single point on those of r²SCAN+rVV10. A film is a bulk cell, strained from its own composition's stress-free wurtzite phase. A barrier is its top over the starting state, so it leaves out the larger climb from any lower structure on the way. Barriers have no measured values. The nearest checks against measurements follow, for r²SCAN+rVV10. The steepest slope of a uniform reversal's energy against its polarisation, in stress-free cells, against alloy films' coercive fields: 4.0 times as large on 9 values (mark 50%). This missed our marks. In clamped AlScN it's 6 times. Films switch by nuclei and moving walls. That slope's relative changes, against those of coercive fields: the changes are 39% off; 12 of 14 go the right way. This met our marks."], "members": [{"member": "n = 0 (Ga48N48)", "r²SCAN+rVV10": 486.6, "r²SCAN": 486.4, "PBEsol": 464.2, "LDA": 485.2, "HSE06": 491.6, "RPA@r²SCAN": 494.3}, {"member": "n = 4 (Ga40Mg4Hf4N48)", "r²SCAN+rVV10": 342.7, "r²SCAN": 345.9, "PBEsol": 325.3, "LDA": 338.5, "HSE06": 351.7}, {"member": "n = 8 (Ga32Mg8Hf8N48)", "r²SCAN+rVV10": 245.1, "r²SCAN": 251.9, "PBEsol": 230.3, "LDA": 237.2, "HSE06": 257.4}], "agreement": {"margin": 2.0, "all methods": {"on_each_member's_sign": {"agree": 3, "disagree": 0}, "on_each_pair's_order": {"agree": 3, "disagree": 0}}, "r²SCAN against r²SCAN+rVV10": {"on_each_member's_sign": {"agree": 3, "disagree": 0}, "on_each_pair's_order": {"agree": 3, "disagree": 0}, "mean_difference": 3.27, "mean_absolute_difference_as_percent_of_the_mean_size": 0.9, "mean_absolute_difference_in_changes_between_members_as_percent_of_their_mean_size": 2.9}, "PBEsol against r²SCAN+rVV10": {"on_each_member's_sign": {"agree": 3, "disagree": 0}, "on_each_pair's_order": {"agree": 3, "disagree": 0}, "mean_difference": -18.2, "mean_absolute_difference_as_percent_of_the_mean_size": 5.1, "mean_absolute_difference_in_changes_between_members_as_percent_of_their_mean_size": 3.1}, "LDA against r²SCAN+rVV10": {"on_each_member's_sign": {"agree": 3, "disagree": 0}, "on_each_pair's_order": {"agree": 3, "disagree": 0}, "mean_difference": -4.5, "mean_absolute_difference_as_percent_of_the_mean_size": 1.3, "mean_absolute_difference_in_changes_between_members_as_percent_of_their_mean_size": 2.7}, "HSE06 against r²SCAN+rVV10": {"on_each_member's_sign": {"agree": 3, "disagree": 0}, "on_each_pair's_order": {"agree": 3, "disagree": 0}, "mean_difference": 8.77, "mean_absolute_difference_as_percent_of_the_mean_size": 2.4, "mean_absolute_difference_in_changes_between_members_as_percent_of_their_mean_size": 3.0}}}, {"quantity": "the barrier on the lowest free path found, in meV per formula unit", "methods_and_checks": ["DFT, from structures that the learned potential PET-MAD proposed. Each semilocal functional has its own relaxations, and any other method is a single point on those of r²SCAN+rVV10. A film is a bulk cell, strained from its own composition's stress-free wurtzite phase. A barrier is its top over the starting state, so it leaves out the larger climb from any lower structure on the way. On a free path the rows of atoms needn't reverse in step, so its barrier depends on the cell's size. The main method is r²SCAN+rVV10. The other methods have only the saddle that is highest in the main one. Barriers have no measured values. The nearest checks against measurements follow, for r²SCAN+rVV10. The steepest slope of a uniform reversal's energy against its polarisation, in stress-free cells, against alloy films' coercive fields: 4.0 times as large on 9 values (mark 50%). This missed our marks. In clamped AlScN it's 6 times. Films switch by nuclei and moving walls. That slope's relative changes, against those of coercive fields: the changes are 39% off; 12 of 14 go the right way. This met our marks."], "members": [{"member": "n = 0 (Ga48N48)", "r²SCAN+rVV10": 114.9, "r²SCAN": 109.5, "PBEsol": 107.8, "LDA": 115.0, "HSE06": 108.0}, {"member": "n = 4 (Ga40Mg4Hf4N48)", "r²SCAN+rVV10": 93.7, "r²SCAN": 89.0, "PBEsol": 87.6, "LDA": 93.3, "HSE06": 87.3}, {"member": "n = 8 (Ga32Mg8Hf8N48)", "r²SCAN+rVV10": 80.6, "r²SCAN": 77.7, "PBEsol": 76.1, "LDA": 79.7, "HSE06": 76.4}], "agreement": {"margin": 2.0, "all methods": {"on_each_member's_sign": {"agree": 3, "disagree": 0}, "on_each_pair's_order": {"agree": 3, "disagree": 0}}, "r²SCAN against r²SCAN+rVV10": {"on_each_member's_sign": {"agree": 3, "disagree": 0}, "on_each_pair's_order": {"agree": 3, "disagree": 0}, "mean_difference": -4.33, "mean_absolute_difference_as_percent_of_the_mean_size": 4.5, "mean_absolute_difference_in_changes_between_members_as_percent_of_their_mean_size": 7.3}, "PBEsol against r²SCAN+rVV10": {"on_each_member's_sign": {"agree": 3, "disagree": 0}, "on_each_pair's_order": {"agree": 3, "disagree": 0}, "mean_difference": -5.9, "mean_absolute_difference_as_percent_of_the_mean_size": 6.1, "mean_absolute_difference_in_changes_between_members_as_percent_of_their_mean_size": 7.6}, "LDA against r²SCAN+rVV10": {"on_each_member's_sign": {"agree": 3, "disagree": 0}, "on_each_pair's_order": {"agree": 3, "disagree": 0}, "mean_difference": -0.4, "mean_absolute_difference_as_percent_of_the_mean_size": 0.5, "mean_absolute_difference_in_changes_between_members_as_percent_of_their_mean_size": 2.9}, "HSE06 against r²SCAN+rVV10": {"on_each_member's_sign": {"agree": 3, "disagree": 0}, "on_each_pair's_order": {"agree": 3, "disagree": 0}, "mean_difference": -5.83, "mean_absolute_difference_as_percent_of_the_mean_size": 6.1, "mean_absolute_difference_in_changes_between_members_as_percent_of_their_mean_size": 7.9}}}, {"quantity": "the polarisation that reverses by the layered hexagonal structure, in μC/cm²", "methods_and_checks": ["DFT, from structures that the learned potential PET-MAD proposed. Each semilocal functional has its own relaxations, and any other method is a single point on those of r²SCAN+rVV10. A film is a bulk cell, strained from its own composition's stress-free wurtzite phase. The nearest checks against measurements follow, for r²SCAN+rVV10. The polarisation, against the remanent one of AlScN, AlBN, AlYN, AlGdN, GaScN and ZnMgO films: 7% off on 15 values (mark 10%); the changes are 37% off; 6 of 6 go the right way. This met our marks."], "members": [{"member": "n = 0 (Ga48N48)", "r²SCAN+rVV10": 126.8, "r²SCAN": 126.2, "PBEsol": 126.3, "LDA": 128.9}, {"member": "n = 4 (Ga40Mg4Hf4N48)", "r²SCAN+rVV10": 118.0, "r²SCAN": 117.9, "PBEsol": 117.8, "LDA": 119.9}, {"member": "n = 8 (Ga32Mg8Hf8N48)", "r²SCAN+rVV10": 110.5, "r²SCAN": 110.9, "PBEsol": 110.5, "LDA": 112.1}], "agreement": {"margin": 0.3, "all methods": {"on_each_member's_sign": {"agree": 3, "disagree": 0}, "on_each_pair's_order": {"agree": 3, "disagree": 0}}, "r²SCAN against r²SCAN+rVV10": {"on_each_member's_sign": {"agree": 3, "disagree": 0}, "on_each_pair's_order": {"agree": 3, "disagree": 0}, "mean_difference": -0.1, "mean_absolute_difference_as_percent_of_the_mean_size": 0.3, "mean_absolute_difference_in_changes_between_members_as_percent_of_their_mean_size": 6.1}, "PBEsol against r²SCAN+rVV10": {"on_each_member's_sign": {"agree": 3, "disagree": 0}, "on_each_pair's_order": {"agree": 3, "disagree": 0}, "mean_difference": -0.233, "mean_absolute_difference_as_percent_of_the_mean_size": 0.2, "mean_absolute_difference_in_changes_between_members_as_percent_of_their_mean_size": 3.1}, "LDA against r²SCAN+rVV10": {"on_each_member's_sign": {"agree": 3, "disagree": 0}, "on_each_pair's_order": {"agree": 3, "disagree": 0}, "mean_difference": 1.87, "mean_absolute_difference_as_percent_of_the_mean_size": 1.6, "mean_absolute_difference_in_changes_between_members_as_percent_of_their_mean_size": 3.1}}}]}